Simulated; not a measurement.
{"formula": "PtScTaO6", "space_group": "P4_2nm", "property": "phonon spectrum", "method": {"name": "harmonic phonons by finite displacements in r²SCAN", "program": "The DFT code for the forces and phonopy 4.13 for the interpolation, with our own scripts for the force constants and sums", "known_error": "In our tests of r²SCAN on insulators without moments, the highest optical frequency at Γ, without any longitudinal shift, was typically 1.3% from the measured one (91 crystals) and the entropy at 298 K 1.2% (62), with nine in ten within about 6 and 4%, but one soft polar mode was 30% too low."}, "notes": ["The force constants are from frozen waves at 6 distinct wavevectors, on a superlattice that is at least 9 Å across.", "The LO–TO splitting is from Born charges and ε∞ found by perturbation theory with r²SCAN.", "On a superlattice under 10 Å across the displacements may be off by 5% or more, since it has few of the long waves on which they rest.", "The sums over the modes are given whether or not the crystal survives to each temperature, and leave out anharmonicity and thermal expansion.", "An instability between the calculated wavevectors could be missed, as could a weak one to a uniform strain.", "The Debye temperature is that of a Debye spectrum with the same mean frequency, and can lie far from the usual one, which rests on the sound waves.", "The dispersion's lines are in the reciprocal axes of the conventional cell, and run from Γ up to the wave that doubles the primitive cell. A point with * is interpolated, which is least sure for the lowest branches, and can make a real mode imaginary. At ζ = 0 the longitudinal modes have their shift for that direction. On a superlattice under 10 Å across, a low mode with * can be off by half or more, as one was in our test of HfVGe.", "The values leave out spin–orbit coupling.", "The remaining notes are on the crystal's structure and ground state.", "In our tests on compounds of Rh, Ir, Pd, Pt or Au with oxygen or a halogen, the gap in r²SCAN was typically 30 to 50% narrower than HSE06's, which may itself be too wide."], "structure": {"cell": {"a": 4.707, "c": 9.396}, "sites": [["Pt", "2a", 0, 0, 0], ["Sc", "2a", 0, 0, 0.3295], ["Ta", "2a", 0, 0, 0.6619], ["O", "4c", 0.1857, 0.1857, 0.8305], ["O", "4c", 0.1994, 0.1994, 0.1618], ["O", "4c", 0.1997, 0.1997, 0.5096]], "relaxed_in": "r²SCAN", "starting_structure": "a calculated one from the Alexandria database"}, "values": {"has_imaginary_modes": false, "highest_frequency_cm-1": 830, "optical_frequencies_at_gamma_cm-1": [80, 80, 126, 136, 136, 148, 186, 186, 187, 200, 219, 219, 227, 261, 261, 277, 281, 281, 312, 313, 315, 315, 322, 322, 324, 376, 384, 384, 386, 412, 450, 460, 460, 498, 498, 531, 551, 558, 560, 560, 604, 604, 629, 629, 657, 659, 667, 718, 733, 812, 823], "frequencies_at_zone_boundary_cm-1": {"Z": [54, 54, 59, 59, 122, 122, 136, 136, 156, 156, 172, 172, 202, 202, 232, 232, 258, 258, 274, 274, 296, 296, 321, 321, 322, 322, 331, 331, 382, 382, 383, 383, 462, 462, 480, 480, 497, 497, 548, 548, 560, 560, 606, 606, 627, 627, 652, 652, 678, 678, 731, 731, 819, 819], "M": [69, 69, 84, 84, 108, 108, 131, 131, 151, 151, 208, 208, 217, 217, 224, 224, 256, 256, 269, 269, 300, 300, 317, 317, 318, 318, 339, 339, 362, 362, 412, 412, 427, 427, 463, 463, 504, 504, 527, 527, 566, 566, 574, 574, 608, 608, 630, 630, 680, 680, 737, 737, 817, 817], "A": [77, 77, 91, 91, 107, 107, 136, 155, 164, 164, 184, 186, 217, 217, 219, 231, 243, 243, 263, 275, 282, 282, 310, 318, 323, 332, 346, 346, 376, 376, 406, 406, 434, 444, 468, 468, 504, 504, 514, 535, 559, 564, 564, 587, 610, 610, 628, 628, 677, 680, 733, 744, 813, 820], "R": [95, 95, 122, 122, 138, 138, 148, 148, 154, 154, 186, 186, 196, 196, 230, 230, 257, 257, 272, 272, 286, 286, 296, 296, 323, 323, 336, 336, 384, 384, 412, 412, 426, 426, 480, 480, 520, 520, 532, 532, 568, 568, 590, 590, 628, 628, 661, 661, 683, 683, 745, 745, 806, 806], "X": [98, 98, 119, 119, 133, 133, 142, 142, 149, 149, 186, 186, 205, 205, 240, 240, 242, 242, 279, 279, 293, 293, 299, 299, 323, 323, 341, 341, 387, 387, 398, 398, 422, 422, 480, 480, 505, 505, 541, 541, 564, 564, 593, 593, 628, 628, 662, 662, 683, 683, 745, 745, 809, 809]}, "dispersion_cm-1": {"(ζ, 0, 0)": {"ζ = 0": [0, 0, 0, 80, 80, 126, 136, 137, 148, 186, 187, 200, 203, 219, 225, 227, 261, 262, 277, 281, 284, 312, 313, 315, 317, 322, 324, 357, 376, 384, 385, 386, 412, 450, 460, 471, 498, 501, 531, 551, 558, 560, 586, 604, 628, 629, 657, 659, 667, 718, 733, 764, 812, 823], "ζ = 1/4*": [57, 84, 93, 95, 101, 119, 136, 141, 162, 166, 183, 194, 198, 211, 231, 239, 256, 259, 272, 277, 281, 308, 310, 312, 319, 324, 327, 349, 379, 387, 387, 399, 420, 427, 487, 487, 491, 493, 540, 545, 549, 581, 587, 597, 609, 640, 651, 662, 683, 704, 728, 763, 809, 818], "ζ = 1/2": [98, 98, 119, 119, 133, 133, 142, 142, 149, 149, 186, 186, 205, 205, 240, 240, 242, 242, 279, 279, 293, 293, 299, 299, 323, 323, 341, 341, 387, 387, 398, 398, 422, 422, 480, 480, 505, 505, 541, 541, 564, 564, 593, 593, 628, 628, 662, 662, 683, 683, 745, 745, 809, 809]}, "(ζ, ζ, 0)": {"ζ = 0": [0, 0, 0, 80, 80, 126, 136, 137, 148, 186, 187, 200, 203, 219, 225, 227, 261, 262, 277, 281, 284, 312, 313, 315, 317, 322, 324, 357, 376, 384, 385, 386, 412, 450, 460, 471, 498, 501, 531, 551, 558, 560, 586, 604, 628, 629, 657, 659, 667, 718, 733, 764, 812, 823], "ζ = 1/4*": [60, 76, 82, 112, 120, 125, 132, 141, 161, 162, 191, 193, 202, 221, 231, 231, 249, 259, 267, 282, 286, 289, 304, 310, 313, 335, 338, 358, 371, 383, 400, 403, 420, 423, 463, 485, 499, 500, 538, 546, 556, 562, 583, 598, 614, 630, 632, 652, 691, 694, 722, 761, 807, 830], "ζ = 1/2": [69, 69, 84, 84, 108, 108, 131, 131, 151, 151, 208, 208, 217, 217, 224, 224, 256, 256, 269, 269, 300, 300, 317, 317, 318, 318, 339, 339, 362, 362, 412, 412, 427, 427, 463, 463, 504, 504, 527, 527, 566, 566, 574, 574, 608, 608, 630, 630, 680, 680, 737, 737, 817, 817]}, "(0, 0, ζ)": {"ζ = 0": [0, 0, 0, 80, 80, 126, 136, 136, 148, 186, 186, 187, 200, 219, 219, 249, 261, 261, 277, 281, 281, 312, 313, 315, 315, 322, 322, 329, 376, 384, 384, 386, 450, 460, 460, 498, 498, 509, 539, 558, 560, 560, 604, 604, 629, 629, 649, 659, 667, 689, 726, 733, 815, 823], "ζ = 1/4*": [29, 29, 64, 75, 75, 135, 135, 135, 153, 177, 179, 179, 187, 226, 226, 233, 260, 260, 278, 278, 283, 308, 319, 319, 320, 322, 322, 332, 378, 384, 384, 385, 459, 461, 461, 497, 497, 500, 542, 555, 560, 560, 605, 605, 628, 628, 650, 656, 671, 685, 728, 733, 816, 822], "ζ = 1/2": [54, 54, 59, 59, 122, 122, 136, 136, 156, 156, 172, 172, 202, 202, 232, 232, 258, 258, 274, 274, 296, 296, 321, 321, 322, 322, 331, 331, 382, 382, 383, 383, 462, 462, 480, 480, 497, 497, 548, 548, 560, 560, 606, 606, 627, 627, 652, 652, 678, 678, 731, 731, 819, 819]}}, "density_of_states": {"bin_width_cm-1": 50, "percent_of_modes": [0, 5, 9, 9, 8, 10, 10, 5, 6, 6, 6, 7, 6, 5, 3, 1, 4]}, "mean_frequency_cm-1": 385, "mean_frequency_by_element_cm-1": {"Pt": 202, "Sc": 274, "Ta": 170, "O": 470}, "debye_temperature_of_the_mean_frequency_K": 739, "widest_gap_cm-1": 26, "branch_groups": [{"branches": 52, "range_cm-1": [0, 773], "kinetic_energy_percent": {"O": 65, "Pt": 12, "Sc": 12, "Ta": 12}}, {"branches": 2, "range_cm-1": [799, 830], "kinetic_energy_percent": {"O": 98}}], "zero_point_energy_meV_per_atom": 71.7, "vibrational_free_energy_meV_per_atom": {"50 K": 72, "100 K": 70, "200 K": 62, "298 K": 48, "600 K": -33, "1000 K": -194}, "vibrational_entropy_J_per_K_mol_atoms": {"50 K": 1.0, "100 K": 4.0, "200 K": 11.2, "298 K": 17.7, "600 K": 32.4, "1000 K": 44.5}, "isochoric_heat_capacity_J_per_K_mol_atoms": {"50 K": 2.3, "100 K": 6.9, "200 K": 14.2, "298 K": 18.4, "600 K": 22.9, "1000 K": 24.2}, "isochoric_specific_heat_at_298_K_J_per_g_K": 0.32, "mean_on_site_force_constant_N_per_m": {"Pt": 657, "Sc": 231, "Ta": 441, "O": 241}, "rms_displacement_along_one_axis_at_298_K_Å": {"Pt": 0.047, "Sc": 0.067, "Ta": 0.056, "O": 0.074}, "rms_displacement_along_one_axis_at_0_K_Å": {"Pt": 0.024, "Sc": 0.041, "Ta": 0.027, "O": 0.053}, "rms_displacement_by_axis_at_298_K_Å": {"Pt": {"c": 0.046, "perpendicular to c": 0.048}, "Sc": {"c": 0.059, "perpendicular to c": 0.071}, "Ta": {"c": 0.051, "perpendicular to c": 0.058}, "O": {"c": 0.067, "perpendicular to c": 0.078}}}, "ground_state": {"method": "r²SCAN", "program": "dft", "energy_above_hull_meV_per_atom": 53, "magnetic_order": "none"}, "notes_on_the_results": {"notes": ["The optical frequencies at Γ are without the shift of the longitudinal modes, which takes none above the highest.", "The zone's boundary is listed only where a wave doubles the cell. The softest mode there has 43% of its kinetic energy on Ta, 31% on Pt, 15% on O and 11% on Sc, and moves the atoms mostly perpendicular to c."]}, "run_times": {"this_property": ["r²SCAN single point (18 atoms, 128 k-points): 17 s on 4 vCPUs (AMD EPYC).", "r²SCAN single point, 73 runs: from 11 s (18 atoms, 128 k-points) to 42 s (36 atoms, 64 k-points) on 16 vCPUs (AMD EPYC), summing to 33 min.", "r²SCAN DFPT permittivity and Born charges with their ground state (18 atoms, 64 k-points, further k-points of its own for the field's response): 30 s on 16 vCPUs (AMD EPYC).", "phonopy, phonon spectrum and thermal properties from given force constants (18 atoms): 5 s on 4 vCPUs (Intel Xeon).", "phonopy, phonon density of states from given force constants (18 atoms): 2 s on 4 vCPUs (Intel Xeon).", "phonopy, phonon dispersion from given force constants (18 atoms): 2 s on 4 vCPUs (Intel Xeon).", "Together these used 9.1 vCPU-hours."]}}